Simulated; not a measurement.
{"formula": "LiInMo3O8", "space_group": "P3m1", "property": "infrared spectrum", "method": {"name": "r²SCAN+U (U = 2.7 eV on Mo), from the harmonic vibrations at Γ and the Born charges", "program": "our DFT code", "known_error": "In our tests of r²SCAN on 200 measured infrared and Raman lines of 41 crystals, half of the frequencies were within 1.6% and nine in ten within 7%, soft ones worst, but no intensity was compared with a measurement."}, "notes": ["By symmetry, the optical modes are 9A1 + 12E, seen in both Raman and infrared spectra; and 3A2, seen in neither.", "Only a few kinds of bond are examined in naming a mode's motion, so it may also stretch others.", "The lines are at their harmonic, transverse frequencies. Stability away from Γ wasn't calculated. Intensities are areas, averaged over directions and for a mole of the formula as it's written. A relative one has the largest as 100, and is null where symmetry forbids the line. Brackets give the direction of the field that is absorbed. Only the main shares of the kinetic energy are given.", "The remaining notes are on the crystal's structure and ground state.", "In r²SCAN+U, our DFT code puts Mo₂O₃, of which our lists have no measured sample, 0.2 eV per Mo below a mixture of Mo and MoO₂, with the metal at its fitted energy. VASP, whose U acts on other orbitals, puts it 0.1 eV above. So the energy of a reaction in which trivalent Mo changes its valence is unsure by a few tenths of an eV per Mo, which can bear on the energy above the hull.", "A U works against bonds between atoms of Mo or W, and favours moments in their place. There are such bonds in this crystal, whose energy above the hull may therefore be much too high, unless the competing phases have them too.", "In our tests on oxides, the gap in r²SCAN with a U missed measured ones by 0.5 eV on average, and was about as often too wide as too narrow."], "caution": "Some of these results are doubtful; see the notes after them.", "structure": {"cell": {"a": 5.746, "c": 5.012}, "sites": [["Li", "1a", 0, 0, 0], ["In", "1b", "1/3", "2/3", 0.0326], ["Mo", "3d", 0.8131, 0.1869, 0.5546], ["O", "1a", 0, 0, 0.3607], ["O", "1c", "2/3", "1/3", 0.8363], ["O", "3d", 0.1585, 0.8415, 0.7795], ["O", "3d", 0.5004, 0.4996, 0.3175]], "relaxed_in": "r²SCAN+U (U = 2.7 eV on Mo)", "starting_structure": "a calculated one from the Materials Project"}, "values": {"infrared_active_lines": 21, "strongest_line_cm-1": 469, "its_intensity_km_per_mol": 1736, "total_intensity_km_per_mol": 10502, "highest_polar_longitudinal_frequency_cm-1": 843, "lines": [{"frequency_cm-1": 155, "symmetry": "A2", "relative_intensity": null, "raman_active": false, "kinetic_energy": "Mo 92%"}, {"frequency_cm-1": 159, "symmetry": "E (⊥ c)", "relative_intensity": 0, "raman_active": true, "kinetic_energy": "In 66%, Mo 29%"}, {"frequency_cm-1": 196, "symmetry": "A1 (∥ c)", "relative_intensity": 15, "raman_active": true, "kinetic_energy": "In 76%"}, {"frequency_cm-1": 212, "symmetry": "E (⊥ c)", "relative_intensity": 18, "raman_active": true, "kinetic_energy": "Mo 82%"}, {"frequency_cm-1": 274, "symmetry": "E (⊥ c)", "relative_intensity": 48, "raman_active": true, "kinetic_energy": "O 58%, Mo 25%, Li 16%"}, {"frequency_cm-1": 281, "symmetry": "E (⊥ c)", "relative_intensity": 0, "raman_active": true, "kinetic_energy": "O 88%"}, {"frequency_cm-1": 358, "symmetry": "E (⊥ c)", "relative_intensity": 38, "raman_active": true, "kinetic_energy": "Mo 73%, O 20%"}, {"frequency_cm-1": 372, "symmetry": "A1 (∥ c)", "relative_intensity": 4, "raman_active": true, "kinetic_energy": "O 81%, Mo 18%"}, {"frequency_cm-1": 393, "symmetry": "A2", "relative_intensity": null, "raman_active": false, "kinetic_energy": "O 93%"}, {"frequency_cm-1": 404, "symmetry": "A2", "relative_intensity": null, "raman_active": false, "kinetic_energy": "O 98%"}, {"frequency_cm-1": 422, "symmetry": "E (⊥ c)", "relative_intensity": 29, "raman_active": true, "kinetic_energy": "O 54%, Li 42%", "motion": "stretches Li–O"}, {"frequency_cm-1": 436, "symmetry": "A1 (∥ c)", "relative_intensity": 1, "raman_active": true, "kinetic_energy": "O 82%"}, {"frequency_cm-1": 456, "symmetry": "E (⊥ c)", "relative_intensity": 97, "raman_active": true, "kinetic_energy": "O 83%"}, {"frequency_cm-1": 457, "symmetry": "A1 (∥ c)", "relative_intensity": 10, "raman_active": true, "kinetic_energy": "Mo 84%, O 15%"}, {"frequency_cm-1": 469, "symmetry": "E (⊥ c)", "relative_intensity": 100, "raman_active": true, "kinetic_energy": "O 81%, Li 17%"}, {"frequency_cm-1": 485, "symmetry": "E (⊥ c)", "relative_intensity": 0, "raman_active": true, "kinetic_energy": "O 97%"}, {"frequency_cm-1": 513, "symmetry": "A1 (∥ c)", "relative_intensity": 8, "raman_active": true, "kinetic_energy": "O 79%"}, {"frequency_cm-1": 523, "symmetry": "E (⊥ c)", "relative_intensity": 46, "raman_active": true, "kinetic_energy": "O 89%"}, {"frequency_cm-1": 557, "symmetry": "E (⊥ c)", "relative_intensity": 26, "raman_active": true, "kinetic_energy": "O 98%"}, {"frequency_cm-1": 621, "symmetry": "A1 (∥ c)", "relative_intensity": 32, "raman_active": true, "kinetic_energy": "O 88%"}, {"frequency_cm-1": 708, "symmetry": "A1 (∥ c)", "relative_intensity": 7, "raman_active": true, "kinetic_energy": "Li 63%, O 36%", "motion": "stretches Li–O"}, {"frequency_cm-1": 724, "symmetry": "E (⊥ c)", "relative_intensity": 76, "raman_active": true, "kinetic_energy": "O 90%"}, {"frequency_cm-1": 744, "symmetry": "A1 (∥ c)", "relative_intensity": 10, "raman_active": true, "kinetic_energy": "O 91%"}, {"frequency_cm-1": 791, "symmetry": "A1 (∥ c)", "relative_intensity": 37, "raman_active": true, "kinetic_energy": "O 91%"}]}, "ground_state": {"method": "r²SCAN+U", "program": "our DFT code", "energy_above_hull_meV_per_atom": 72, "magnetic_order": "none"}, "notes_on_the_results": {"notes": ["The second strongest line, at 456 cm⁻¹, is 97% as strong as the strongest, so a small error could make them change places.", "The Born charges, as means over directions and each element's atoms, are 1.06 for Li, 4.17 for In, 3.58 for Mo and −2.00 for O. A line's dipole needn't follow from the mean Born charges, since their principal values run from 0.88 to 1.42 for Li, from 1.70 to 5.44 for Mo and from −4.27 to −0.16 for O."]}, "run_times": {"this_property": ["Our DFT code, r²SCAN+U DFPT Γ-point phonons, permittivity and Born charges with their ground state (13 atoms, 150 k-points, further k-points of its own for the field's response): 46 s on 16 vCPUs (Intel Xeon)."]}}